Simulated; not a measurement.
{"formula": "Rb2KNpCl8", "space_group": "P2/m", "property": "refractive index and optical absorption", "method": {"name": "r²SCAN+rVV10 by independent particles, moved to HSE06's gap, without excitons, local fields, phonons or spin–orbit coupling", "program": "dft", "known_error": "We have no test on magnets, and in our tests on 54 other crystals with direct gaps over 1.2 eV, it missed the refractive index measured below the gap by 3% on average."}, "notes": ["Spin–orbit coupling, which is left out, splits a partly filled f shell, and may change the gap and this spectrum markedly.", "The onsets share the error of HSE06's gap. We have no test on such magnets, and in our tests on four magnetic dioxides of actinides HSE06 missed the measured gap by 0.3 eV on average.", "The remaining notes are on the crystal's structure and ground state.", "A partly filled 5f shell has several states in r²SCAN, and a calculation can end in one that is up to 0.1 eV per atom above the lowest, with another gap and another ranking of the magnetic orders.", "The ground state's moments on neptunium are the spins alone, without the orbital moments that spin–orbit coupling brings. The real moments on neptunium, and their order, may be quite different, or they may vanish.", "r²SCAN puts the filled 5f levels of neptunium too high and the empty ones too low, so the real gap may be much wider than r²SCAN's, as it was by 1.5 to 2 eV in our tests of three dioxides.", "The ground state's band edges weren't searched for again with spin–orbit coupling, so its gap with that may be too wide. The ground state's two gaps alone don't show whether spin–orbit coupling has inverted the bands.", "With spin–orbit coupling a gap in r²SCAN+rVV10 is usually too narrow, unless the bands are inverted, so it needn't be nearer the real one than the gap without.", "r²SCAN+rVV10 can choose the wrong magnetic order, or give one to a crystal that really has none."], "caution": "Some of these results are doubtful; see the notes after them.", "structure": {"cell": {"a": 5.979, "b": 9.494, "c": 7.064, "beta": 99.67}, "sites": [["Rb", "2i", 0, 0.2529, 0], ["K", "1g", 0.5, 0, 0.5], ["Np", "1h", 0.5, 0.5, 0.5], ["Cl", "2m", -0.0064, 0, 0.3155], ["Cl", "2n", 0.0953, 0.5, 0.2974], ["Cl", "4o", 0.4271, 0.2935, 0.7317]], "relaxed_in": "r²SCAN+rVV10", "starting_structure": "a calculated one from the Alexandria database"}, "values": {"refractive_index_at_long_wavelengths": 1.67, "electronic_permittivity": 2.77, "refractive_index_at_589_nm": 1.71, "refractive_index_at_589_nm_by_polarisation": {"at 3° from a": 1.65, "along b": 1.67, "nearly perpendicular to the ab plane": 1.8}, "birefringence_at_long_wavelengths": 0.118, "birefringence_at_589_nm": 0.146, "abbe_number": null, "onset_of_direct_absorption_at_1_per_μm_eV": 2.99, "onset_above_band_gap_eV": 0.95, "onset_of_direct_absorption_at_10_per_μm_eV": 3.09, "direct_absorption_at_589_nm_per_μm": 0.37, "efficiency_of_an_ideal_solar_cell_0.5_μm_thick_by_direct_absorption_percent": 3.2}, "ground_state": {"method": "r²SCAN+rVV10", "program": "dft", "energy_above_hull_meV_per_atom": 106, "magnetic_order": "antiferromagnetic"}, "notes_on_the_results": {"notes": ["Every transition is moved up by 1.56 eV, which makes the least direct gap 2.05 eV, as in HSE06. That is also its band gap, to within 0.02 eV.", "The transition across r²SCAN+rVV10's least direct gap is forbidden or nearly so: its Kane energy 2|p|²/m is under 0.01 eV. No transition at that point up to 3.0 eV higher has a mean Kane energy of 1 eV.", "Direct absorption that is under 1 per μm, but can still matter in a thick piece, begins at the least direct gap of 2.05 eV.", "Some polarisation reaches 1 per μm at 2.97 eV, and each has done so by 3.39 eV. But they don't all reach it at once until 4.21 eV.", "Up to 9 eV, the mean ε₂, smoothed by 0.1 eV, has 5 peaks, of which the lowest in energy and the most prominent are 0.52 at 3.1 eV, 3.2 at 5.2 eV, 2.3 at 6.6 eV and 1.9 at 8.7 eV.", "Light of 589 nm lies above the direct gap, so the index there is the real part of a complex one, which we haven't tested and which can change fast with the wavelength. The mean index rises by 0.0325 from 656 to 486 nm, for an Abbe number of 21.8, which doesn't count, since the crystal absorbs at or near those wavelengths.", "Sunlight (AM1.5G) offers 13.7 mA/cm² above the band gap of 2.04 eV, of which a film 500 nm thick on a mirror, with no reflection at its front, absorbs 2.0. With only the radiative loss of a perfect absorber with that gap, a film's efficiency would be 3.2%. That is as uncertain as the absorption near the edge.", "The shift exceeds the gap that it corrects, so the strength of the absorption near the edge is uncertain. Where that absorption is strong, the index is uncertain too, even at long wavelengths. In a magnet one shift for all transitions is crude, and those within an ion's own shell, which colour many such crystals, are missing. With Np, spin–orbit coupling could lower the edge by anything from almost nothing to about 1.2 eV, and no value from this spectrum is corrected for that. If p, d or f levels of Np form a band edge, spin–orbit coupling mixes them, which can brighten a weak or forbidden transition, though not one that parity forbids, and can shrink the spread between polarisations. r²SCAN+rVV10 misplaces the f levels of Np, so the transitions from or to them are unreliable.", "The remaining notes are on the crystal's structure and ground state.", "The crystal's relaxation moved far from the starting structure."]}, "run_times": {"this_property": ["HSE06 single point with band energies, 2 runs (24 atoms, 18 k-points, bands at 8 k-points, spin-polarised): 17 to 18 min each on 32 vCPUs (AMD EPYC).", "PBEsol+U single point, 2 runs (24 atoms, 4 k-points, spin-polarised): 16 s to 1.9 min each on 4 vCPUs (AMD EPYC).", "PBEsol+U search for the lowest filling of the orbitals (24 atoms, 4 k-points, spin-polarised, light settings): 4.8 min on 4 vCPUs (AMD EPYC).", "r²SCAN+rVV10 single point with independent-particle optics, 2 runs (24 atoms, 60 k-points, spin-polarised): 2.0 min (1 k-point for the optics, 56 empty bands) and 34 min (160 empty bands, k·p interpolation between the k-points) on 16 vCPUs (Intel Xeon).", "Together these used 28 vCPU-hours."]}}